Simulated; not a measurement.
{"formula": "Ba2Si", "space_group": "Pnma", "property": "point defect", "of": {"defect": "N on Si's site"}, "method": {"name": "r²SCAN supercell at one k-point, searched from several starting structures in PBEsol, corrected for its size, and set against HSE06's band edges", "program": "VASP 6.6.1, with our DFT code for the band edges and the permittivity, and pydefect 0.10.1 for the correction"}, "notes": ["Charges from +1 to −3 were calculated, in a supercell of 48 atoms whose images lie 13.2 Å apart. There, at one mean-value k-point, away from Γ, VASP relaxed 19 defect structures with PBEsol, and then, with r²SCAN, the best at each charge that the defect held. A relaxation stops, often at its first step in the second functional, once it is predicted to gain under 4 meV more in the first or 8 meV in the second, and that gain is counted. One that runs out of steps may have up to 50 meV left. The size correction (after Kumagai and Oba) uses a static permittivity of 26 to 39 by axis, from our DFT code's perturbation theory with r²SCAN. That functional gives this crystal a direct gap of only 0.16 eV, so the permittivity is a rough one, from a coarse k-mesh that avoids the points of high symmetry.", "N₂ is taken as no richer than at 1000 K and 1 bar, and all else is at 0 K."], "caution": "Some of these results are doubtful; see the notes after them.", "structure": {"cell": {"a": 8.465, "b": 5.411, "c": 10.121}, "sites": [["Ba", "4c", 0.0189, 0.25, 0.1715], ["Ba", "4c", 0.1464, 0.25, 0.5835], ["Si", "4c", 0.2492, 0.25, 0.9003]], "relaxed_in": "r²SCAN", "starting_structure": "a calculated one from the Materials Project"}, "values": {"host_band_gap_eV": 0.3, "stable_charges": [1, 0], "further_charges_may_be_stable": true, "transition_levels": [{"charges": "+1/0", "above_valence_band_eV": 0.3, "below_conduction_band_eV": 0.0, "kind": "shallow donor"}], "formation_energy_with_fermi_level_at_valence_band_top_eV": {"+1": 1.12, "0": 1.42}, "formation_energy_with_fermi_level_in_mid_gap_eV": 1.27, "growth_for_these_energies": {"favours_the_defect": "most", "chemical_potentials_from_elements_at_0_K_eV": {"N": -2.07, "Si": -1.35}, "in_equilibrium_with": ["elemental Ba", "solid BaSiN₂ from the Materials Project"]}}, "ground_state": {"method": "r²SCAN", "program": "our DFT code", "energy_above_hull_meV_per_atom": 0, "magnetic_order": "none"}, "notes_on_the_results": {"notes": ["Aligned by the mean electrostatic potential, HSE06's valence-band top lies 0.18 eV below r²SCAN's, and its conduction-band bottom level with r²SCAN's, whose gap is 0.13 eV with the supercell's settings. Unless it is said below, a deep level stays put while those edges move, so its depth changes by that edge's shift.", "The level (+1/0) is shallow: no deeper state of its electron was found by a search that began in PBEsol, and a hydrogen-like model with a calculated band mass of 0.27 free-electron masses binds it by under 0.01 eV.", "At a charge of +1, it has 5 Ba at 2.61 to 2.71 Å, where Si had 7 Ba at 3.32 to 3.60 Å (of which 3 Ba are now 5.26 Å away), and lies 2.1 Å off the site.", "At a charge of −1 the extra electrons spread widely from each of the search's usual starting structures that settled in PBEsol, whose conduction band lies too low. So four distorted starting structures were relaxed again at a k-point where that band lies 0.26 eV higher. The lowest structure that kept those electrons localised gave no such state back at the usual k-point, with its atoms held. A DX centre isn't ruled out.", "With the Fermi level at the valence-band top, the formation energy is 2.17 eV at a charge of −1. By these runs that charge is never stable, and in a larger cell the defect may not keep it.", "At a charge of +1 it has moved so far that it is really an interstitial beside a vacancy. Only the nearest neighbours are listed, so longer bonds may be left out.", "The remaining notes are on the crystal's structure and ground state.", "In r²SCAN, a gap as narrow as this crystal's is often half the real one, or less."], "on_the_method": {"known_error": "Twenty donors' levels were 0.15 eV from measured ones on average, but the seven deeper than 0.1 eV were 0.4 off and the worst 1.4; formation energies were 0.5 eV off for Schottky and Frenkel pairs, nearly all in halides, and a like calculation of neutral oxygen vacancies was 0.8 eV off."}}, "run_times": {"this_property": ["Our DFT code, r²SCAN single point, 2 runs (12 atoms): 10 s (24 k-points) and 18 s (90 k-points) on 4 vCPUs (Intel Xeon).", "Our DFT code, HSE06 single point with band energies, 2 runs (12 atoms, 32 k-points): 69 s (bands at 2 k-points) and 92 s (bands at 4 k-points) on 32 vCPUs (Intel Xeon).", "Our DFT code, r²SCAN single point with band energies (12 atoms, 54 k-points, bands at 4 k-points): 15 s on 4 vCPUs (Intel Xeon).", "Our DFT code, r²SCAN DFPT permittivity and Born charges with their ground state (12 atoms, 24 k-points): 3.1 min on 16 vCPUs (Intel Xeon).", "Our DFT code, r²SCAN DFPT Γ-point phonons with their ground state (12 atoms, 24 k-points): 5.2 min on 16 vCPUs (Intel Xeon).", "pydefect, finite-size charge corrections, 20 runs: 2 to 3 s each on 4 vCPUs, summing to 44 s.", "Its runs, timed or not, include those on the perfect crystal, and any on an element, but not those behind its hull of competing phases."]}}